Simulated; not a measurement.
{"formula": "Rh3InSnS2", "space_group": "R-3m", "property": "relaxed structure and formation energy", "method": {"name": "r²SCAN", "program": "dft", "known_error": "On compounds other than oxides and halides in our tests, it missed measured formation enthalpies by 0.06 eV per atom and volumes by 1.6% on average. Its competing phases and elements may have used any of our builds. Put on one zero, their energies agreed within 0.13 meV per atom in nine of ten, but about one magnetic run in fifty ended in another state."}, "notes": ["A learned potential took the relaxation's first steps, and DFT finished it. No distortion of lower symmetry was looked for, except any that an order of spins or orbitals brings, so the crystal may be unstable against one.", "The values with spin–orbit coupling rest on a further run, with no atom moved. All the others leave it out.", "The hull is built from a list of measured and predicted phases of these elements, in the same method. Most of those were relaxed by a learned potential and then loosely by DFT, which in a few left the potential's cell as it was.", "In our tests the cohesive energies of 22 transition metals missed by 0.4 eV per atom on average, and a compound carries its elements' errors in proportion.", "Our list of phases has no other structure of this formula, so none was compared.", "Its two gaps alone don't show whether spin–orbit coupling has inverted the bands.", "With spin–orbit coupling a gap in r²SCAN is usually too narrow, unless the bands are inverted, so it needn't be nearer the real one than the gap without."], "caution": "Some of these results are doubtful; see the notes after them.", "values": {"formation_energy_eV_per_atom": -0.628, "energy_above_hull_meV_per_atom": 0, "cohesive_energy_eV_per_atom": 4.61, "band_gap_eV": 0.29, "gap_is_direct": false, "least_direct_gap_eV": 0.37, "density_g_per_cm3": 8.09, "volume_Å3_per_atom": 17.78, "magnetic_order": "none", "formation_energy_with_spin_orbit_eV_per_atom": -0.624, "band_gap_with_spin_orbit_eV": 0.18, "least_direct_gap_with_spin_orbit_eV": 0.24, "dimensions_of_bonding": 3, "is_polar": false, "nearest_neighbours_Å": {"Rh–S": 2.3, "Rh–In": 2.8, "Rh–Sn": 2.81}, "neighbours": {"Rh": "2 S at 2.30 Å (180° apart), 2 In at 2.80 Å, 4 Rh at 2.81 Å and 2 Sn at 2.81 Å", "In": "6 Rh at 2.80 Å and 6 S at 3.31 Å [2 more S at 3.91 Å]", "Sn": "6 Rh at 2.81 Å and 2 S at 2.93 Å", "S": "3 Rh at 2.30 Å, 1 Sn at 2.93 Å and 3 In at 3.31 Å"}, "shortest_distances_of_other_pairs_Å": {"In–Sn": 3.96}, "lowest_mixture_of_other_formulas": [{"formula": "Rh3In2S2", "space_group": "R-3m", "share_of_atoms": 0.5, "formation_energy_eV_per_atom": -0.621, "structure_is_from": "the Materials Project"}, {"formula": "RhSn", "space_group": "Pnma", "share_of_atoms": 0.191, "formation_energy_eV_per_atom": -0.488, "structure_is_by_analogy": true}, {"formula": "Rh3S4", "space_group": "C2/m", "share_of_atoms": 0.167, "formation_energy_eV_per_atom": -0.619, "structure_is_from": "the Materials Project"}, {"formula": "RhSnS", "space_group": "P2_1/c", "share_of_atoms": 0.143, "formation_energy_eV_per_atom": -0.608, "structure_is_from": "Alexandria"}], "energy_above_that_mixture_meV_per_atom": -34}, "structure": {"cell": {"a": 5.614, "c": 13.685}, "sites": [["Rh", "9d", 0.5, 0, 0.5], ["In", "3a", 0, 0, 0], ["Sn", "3b", 0, 0, 0.5], ["S", "6c", 0, 0, 0.2856]], "relaxed_in": "r²SCAN", "before_relaxation": {"source": "a calculated one from the Open Quantum Materials Database", "space_group": "R-3m", "cell": {"a": 5.662, "c": 13.797}, "sites": [["Rh", "9d", 0.5, 0, 0.5], ["In", "3a", 0, 0, 0], ["Sn", "3b", 0, 0, 0.5], ["S", "6c", 0, 0, 0.2855]]}}, "notes_on_the_results": {"notes": ["With a gap as narrow as this crystal's, r²SCAN can put the wrong valley lowest, as it does in Ge.", "Through its 6 S, In shares edges with 6 In. That count leaves out Rh and Sn.", "The formation energy is relative to fcc Rh, tetragonal In, grey Sn and orthorhombic S₈.", "The RhSn in the mixture lies 27 meV per atom below a measured form, which is in space group P2_13 (COD 1538742).", "The relaxed crystal is itself among the listed phases, one from OQMD.", "No moments survive from a start with parallel spins.", "The band gap is indirect, from the zone-boundary point k = (0, 0, 1.5) to a point near k = (0.35, 0.35, 0). The least direct gap lies at the zone-boundary point k = (0, 0, 1.5). Here k is in the reciprocal axes of the conventional cell.", "In r²SCAN, a gap as narrow as this crystal's is often half the real one, or less."]}, "run_times": {"relaxation_and_ground_state": ["The learned potential PET-MAD, first guess at the structure, which DFT may not use (7 atoms): 13 s on 4 vCPUs (Intel Xeon).", "r²SCAN single point, 4 runs (7 atoms): from 7 s (98 k-points) to 11 s (400 k-points) on 4 vCPUs (AMD EPYC), summing to 36 s.", "r²SCAN relaxation (7 atoms, 175 k-points, 5 steps): 13 s on 4 vCPUs (AMD EPYC).", "r²SCAN single point with band energies, 2 runs (7 atoms, 6×6×6 k-mesh): 9 s (bands at 19 k-points) and 12 s (bands at 113 k-points) on 4 vCPUs (AMD EPYC).", "r²SCAN+SOC single point with band energies (7 atoms, 98 k-points, bands at 10 k-points): 15 s on 4 vCPUs (AMD EPYC).", "r²SCAN+SOC single point with band energies (7 atoms, 98 k-points, with a search for the band edges over many further k-points): 13 s on 16 vCPUs (AMD EPYC).", "Together these used 10 vCPU-minutes."]}}